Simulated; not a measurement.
{"formula": "SiOF2", "space_group": "P2_1", "property": "spin–orbit splittings at the band edges", "method": {"name": "r²SCAN with spin–orbit coupling", "program": "dft", "known_error": "In our tests on 11 semiconductors with no atom heavier than tellurium, r²SCAN's split-off energies were typically 5% under the measured ones (in Carrier and Wei, arXiv:cond-mat/0403409), while its gaps are usually too narrow, and its spin splittings have had only one test against measurement (Sakano et al., arXiv:1205.3005)."}, "notes": ["The bands, and so the gap, were made self-consistent with spin–orbit coupling, with no atom moved.", "Coordinates of k are in the reciprocal axes of the conventional cell.", "The remaining notes are on the crystal's structure and ground state.", "The gap of a halide in r²SCAN+rVV10 is typically 25 to 35% too narrow, by our tests."], "structure": {"cell": {"a": 4.903, "b": 8.21, "c": 5.259, "beta": 90.58}, "sites": [["Si", "2a", 0.0199, 0, 0.3174], ["Si", "2a", 0.3159, 0.7466, -0.0069], ["O", "2a", 0.1479, 0.8335, 0.2146], ["O", "2a", 0.1728, 0.5828, 0.8951], ["F", "2a", 0.1541, 0.4654, 0.4404], ["F", "2a", 0.2551, 0.1208, 0.3946], ["F", "2a", 0.3916, 0.2054, 0.9015], ["F", "2a", 0.3491, 0.8681, 0.7645]], "relaxed_in": "r²SCAN+rVV10", "starting_structure": "a calculated one from the Open Quantum Materials Database"}, "values": {"r²SCAN_gap_without_the_coupling_eV": 7.6, "r²SCAN_gap_with_the_coupling_eV": 7.59, "valence_top_at": "near k = (0.5, 0.33, 0)", "conduction_bottom_at": "Γ", "valence_spin_splitting_meV": 9, "conduction_spin_splitting_meV": 0, "conduction_spin_splitting_coefficient_α_eV_Å": "under 0.05"}, "ground_state": {"method": "r²SCAN+rVV10", "program": "dft", "energy_above_hull_meV_per_atom": 20, "magnetic_order": "none"}, "notes_on_the_results": {"notes": ["Without the coupling, neither edge is a threefold level that lies clear of the other bands, so no split-off energy is given.", "Spins at the valence edge: the band's two branches lie 8.8 meV apart. The edge lies 0.128 Å⁻¹ from the zone-boundary point k = (0.5, 0.5, 0), where time reversal makes them meet, and 9.0 meV higher than the band there. That is more than the splitting, so the edge has been moved by something else, and no linear coefficient describes it. Close to that point the band's branches part by 2αk, with α of 0.14 eV Å along [0 1 0] and next to nothing across it, which doesn't count as the edge's.", "Spins at the conduction edge: the band's two branches lie within 1 meV of each other. Near Γ they have no splitting that is linear in k, or one with a coefficient under 0.05 eV Å.", "The remaining notes are on the crystal's structure and ground state.", "The crystal lies 20 meV per atom above another structure of this formula, one from our own calculations in space group P2_12_12_1."]}, "run_times": {"this_property": ["r²SCAN single point (16 atoms, 48 k-points): 15 s on 4 vCPUs (Intel Xeon).", "r²SCAN single point (16 atoms, 180 k-points): 18 s on 16 vCPUs (Intel Xeon).", "r²SCAN single point with band energies (16 atoms, 48 k-points, bands at 109 k-points): 31 s on 16 vCPUs (Intel Xeon).", "r²SCAN single point with band energies (16 atoms, 48 k-points, bands at 20 k-points): 20 s on 4 vCPUs (Intel Xeon).", "r²SCAN+SOC single point with band energies (16 atoms, 48 k-points, with a search for the band edges over many further k-points): 19 s on 16 vCPUs (AMD EPYC).", "Together these used 20 vCPU-minutes."]}}